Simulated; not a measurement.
{"formula": "MnCo6Al5", "space_group": "Cmmm", "property": "plasma frequency and Fermi velocity", "method": {"name": "r²SCAN", "program": "The DFT code and BoltzTraP2 26.3.1", "known_error": "In our tests on 28 metals, its plasma frequencies missed the measured ones by 13% in the median and were mostly too high, most of all in the magnets Fe and FeSn, at 1.7 and 2.6 times the measured."}, "notes": ["BoltzTraP2 interpolated the bands from 147 irreducible k-points. The sums over the Fermi surface are at 300 K, without spin–orbit coupling. The plasma frequency is Drude's, unscreened. All electrons are taken to have one mean free path λ, which isn't calculated. Correlations that make electrons heavier are left out.", "These are the figures of the magnetic order that is given, and can change much with that order.", "The remaining notes are on the crystal's structure and ground state.", "r²SCAN puts the magnetic metals Cr, Fe and Co too low in energy beside many of their compounds, so one that has been made can seem unstable, most of all where that element is among its competing phases.", "r²SCAN can give a metal moments that are too large, or that the real one lacks, and can choose the wrong order."], "structure": {"cell": {"a": 4.037, "b": 12.124, "c": 5.604}, "sites": [["Mn", "2a", 0, 0, 0], ["Co", "4l", 0, 0.5, 0.2526], ["Co", "8n", 0, 0.1671, 0.2502], ["Al", "2d", 0, 0, 0.5], ["Al", "4i", 0, 0.3349, 0], ["Al", "4j", 0, 0.3329, 0.5]], "relaxed_in": "r²SCAN", "starting_structure": "a calculated one from the Alexandria database"}, "values": {"plasma_frequency_eV": 2.92, "rms_fermi_velocity_1e5_m_per_s": 3.14, "resistivity_times_mean_free_path_1e-16_ohm_m2": 19.0, "lowest_plasma_frequency_eV": 1.72, "highest_plasma_frequency_eV": 3.88, "resistivity_times_mean_free_path_along_best_axis_1e-16_ohm_m2": 11.3, "resistivity_times_mean_free_path_along_worst_axis_1e-16_ohm_m2": 45.9}, "ground_state": {"method": "r²SCAN", "program": "dft", "energy_above_hull_meV_per_atom": 16, "magnetic_order": "antiferromagnetic"}, "notes_on_the_results": {"notes": ["The plasma frequency is 3.88 eV along a, 2.75 along b and 1.72 along c, with a root mean square of 2.92.", "The resistivity times λ is 11.3 × 10⁻¹⁶ Ω m² along a, 21.1 along b and 45.9 along c, with a harmonic mean of 19.0."]}, "run_times": {"this_property": ["r²SCAN single point with band energies, 4 runs (24 atoms, 288 k-points, spin-polarised): from 29 s (bands at 66 k-points) to 52 s (bands at 160 k-points) on 16 vCPUs (AMD EPYC), summing to 2.8 min.", "BoltzTraP2, band interpolation and Boltzmann transport, 2 runs (24 atoms, 20 bands): 5 s (66 irreducible k-points) and 5 s (147 irreducible k-points) on 4 vCPUs (Intel Xeon).", "Together these used 46 vCPU-minutes."]}}